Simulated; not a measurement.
{"formula": "BaPdIn2Ge", "space_group": "I4mm", "property": "Bader charges", "method": {"name": "r²SCAN, with Bader's analysis of the density", "program": "our DFT code", "known_error": "In our tests on over 100 crystals, our DFT code's and VASP's mean charges of an element differed by 0.01 e in the median, and by about 0.3 e at most, in perchlorates, where our DFT code's match a calculation with all the electrons."}, "notes": ["A Bader charge is not an oxidation state: in a salt it's usually smaller, and in an alloy it also counts how the atoms share the space.", "Our own script averages the atoms' charges, and gives any maximum of the density on a bond between two like atoms of a non-metal or metalloid to those atoms.", "Electrons between the atoms, as in an electride, count as an atom's unless the density has a maximum there."], "structure": {"cell": {"a": 4.631, "c": 11.662}, "sites": [["Ba", "2a", 0, 0, 0], ["Pd", "2a", 0, 0, 0.373], ["In", "4b", 0, 0.5, 0.2487], ["Ge", "2a", 0, 0, 0.5907]], "relaxed_in": "r²SCAN", "starting_structure": "a calculated one from the Open Quantum Materials Database"}, "values": {"mean_charges_e": {"Ba": 1.26, "Pd": -0.89, "In": 0.19, "Ge": -0.75}, "mean_basin_volumes_Å3": {"Ba": 26.7, "Pd": 24.6, "In": 23.7, "Ge": 26.4}}, "ground_state": {"method": "r²SCAN", "program": "our DFT code", "energy_above_hull_meV_per_atom": 0, "magnetic_order": "none"}, "run_times": {"this_property": ["Our DFT code, r²SCAN single point with Bader charges (5 atoms, 864 k-points): 29 s on 4 vCPUs (AMD EPYC)."]}}